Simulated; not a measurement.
{"formula": "C14H13BrClN3O3", "space_group": "P-1", "property": "refractive index and optical absorption", "method": {"name": "r²SCAN+rVV10 by independent particles, moved to HSE06's gap, without excitons, local fields, phonons or spin–orbit coupling", "program": "dft", "known_error": "In our tests on three crystals of molecules or rare-gas atoms the refractive index was 6 to 9% too high, partly because their relaxed cells are denser than the measured ones."}, "notes": ["Local fields, which are strong in a molecule or a molecular ion, would lower the index most along its bonds, and can halve the birefringence, though they hardly changed a carbonate's.", "The onsets rest on HSE06's gap, which is too narrow in such crystals, and leave out excitons, which lower a real edge and so take back much of that error, or reverse it. In our two tests, that gap lay 0.3 and 0.4 eV above the measured edge of absorption.", "Coordinates of k are in the reciprocal axes of the conventional cell.", "The remaining notes are on the crystal's structure and ground state.", "In a crystal of molecules, the gap in r²SCAN+rVV10 was typically 35 to 45% narrower than by G₀W₀ in our tests."], "values": {"refractive_index_at_long_wavelengths": 1.86, "electronic_permittivity": 3.45, "refractive_index_at_589_nm": 1.95, "refractive_index_at_589_nm_by_polarisation": {"at 25° from a": 1.55, "at 23° from b": 1.99, "at 35° from c": 2.24}, "birefringence_at_long_wavelengths": 0.559, "birefringence_at_589_nm": 0.698, "abbe_number": 11, "onset_of_direct_absorption_at_1_per_μm_eV": 3.13, "onset_above_band_gap_eV": 0.09, "onset_of_direct_absorption_at_10_per_μm_eV": 3.38, "direct_absorption_at_589_nm_per_μm": 0, "efficiency_of_an_ideal_solar_cell_0.5_μm_thick_by_direct_absorption_percent": 3.3}, "structure": {"cell": {"a": 7.223, "b": 8.513, "c": 12.092, "alpha": 81.13, "beta": 76.9, "gamma": 84.14}, "sites": [["C", "2i", 0.0137, 0.3656, 0.3184], ["C", "2i", 0.0293, 0.1905, 0.1742], ["C", "2i", 0.0673, 0.3368, 0.2041], ["C", "2i", 0.0594, 0.9222, 0.7386], ["C", "2i", 0.0715, 0.7506, 0.5985], ["C", "2i", 0.1087, 0.8954, 0.6252], ["C", "2i", 0.1597, 0.4586, 0.1188], ["C", "2i", 0.3514, 0.5137, 0.8229], ["C", "2i", 0.3833, 0.8697, 0.1081], ["C", "2i", 0.3853, 0.2905, 0.4587], ["C", "2i", 0.4201, 0.1088, 0.3337], ["C", "2i", 0.4544, 0.637, 0.7361], ["C", "2i", 0.4796, 0.4019, 0.3745], ["C", "2i", 0.4864, 0.7872, 0.7571], ["H", "2i", 0.0396, 0.4787, 0.3407], ["H", "2i", 0.1383, 0.2531, 0.0171], ["H", "2i", 0.18, 0.5714, 0.1456], ["H", "2i", 0.1814, 0.9843, 0.5595], ["H", "2i", 0.1744, 0.9026, 0.0252], ["H", "2i", 0.3075, 0.8195, 0.1933], ["H", "2i", 0.3159, 0.6535, 0.9588], ["H", "2i", 0.3296, 0.3174, 0.5456], ["H", "2i", 0.3896, 0.9977, 0.1059], ["H", "2i", 0.3956, -0.0104, 0.3209], ["H", "2i", 0.4372, 0.8268, 0.8405], ["H", "2i", 0.5275, 0.8139, 0.092], ["H", "2i", 0.4981, 0.4819, 0.6073], ["O", "2i", 0.073, 0.1592, 0.0653], ["O", "2i", 0.2937, 0.8381, 0.0209], ["O", "2i", 0.314, 0.3896, 0.7962], ["N", "2i", 0.2148, 0.4318, 0.0138], ["N", "2i", 0.3035, 0.5451, 0.9342], ["N", "2i", 0.3564, 0.1457, 0.4394], ["Br", "2i", 0.1291, 0.1125, 0.7763], ["Cl", "2i", 0.136, 0.7164, 0.4563]], "relaxed_in": "r²SCAN+rVV10", "starting_structure": "a measured one from the Crystallography Open Database"}, "ground_state": {"method": "r²SCAN+rVV10", "program": "dft", "energy_above_hull_meV_per_atom": 330, "magnetic_order": "none"}, "notes_on_the_results": {"notes": ["Every transition is moved up by 0.77 eV, which makes the least direct gap 3.04 eV, as in HSE06. That is also its band gap.", "The transition across r²SCAN+rVV10's least direct gap, at the zone-boundary point k = (0.5, 0.5, 0), is forbidden or nearly so: its Kane energy 2|p|²/m is under 0.01 eV. The first transition at that point whose mean Kane energy is 1 eV or more lies 0.60 eV higher.", "Some polarisation reaches 1 per μm at 3.08 eV, and at 3.95 eV all of them do, a spread of 0.87 eV. The first polarisation lies at 22° from c and the last at 21° from a, 66° apart.", "Up to 10 eV, the mean ε₂, smoothed by 0.1 eV, has 7 peaks, of which the lowest in energy and the most prominent are 3.1 at 3.7 eV, 3.2 at 5.2 eV, 3.4 at 6.1 eV and 1.1 at 7.8 eV.", "Sunlight (AM1.5G) offers 1.7 mA/cm² above the band gap of 3.04 eV, of which a film 500 nm thick on a mirror, with no reflection at its front, absorbs 1.3. With only the radiative loss of a perfect absorber with that gap, a film's efficiency would be 3.3%.", "The remaining notes are on the crystal's structure and ground state.", "Its volume ends 7% smaller than in the measured structure from which it began. The calculation leaves out thermal and zero-point expansion."]}, "run_times": {"this_property": ["HSE06 single point with band energies (70 atoms, 12 k-points, bands at 6 k-points): 71 s on 32 vCPUs (Intel Xeon).", "r²SCAN+rVV10 single point with independent-particle optics (70 atoms, 24 k-points, 287 bands, k·p interpolation between the k-points): 1.9 min on 16 vCPUs (Intel Xeon).", "r²SCAN+rVV10 single point with independent-particle optics (70 atoms, 24 k-points, 1 k-point for the optics, 91 empty bands): 22 s on 16 vCPUs (AMD EPYC).", "Together these used 74 vCPU-minutes."]}}